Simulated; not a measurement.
{"material": "amorphous SiO₂/largely crystalline HfO₂ with an oxide layer of 75% Na and 25% Dy", "family": "dipole layers between amorphous silica and largely crystalline hafnia", "design": {"dopant": "Na", "codopant": "Dy", "share": 25}, "added_cations_1e14_per_cm2": {"Dy": 1.81, "Na": 5.44}, "method": "Learned potentials made this structure. NEP89 quenched the two films, and PET-MAD relaxed them, and then, with every mass set to 25 u, melted the middle of the stack at 5000 K, held it at 3200 K for 4.5 ps, cooled it to 1400 K in 9 ps and then to 100 K, and relaxed it. r²SCAN in our DFT code at 500 eV (PAW, Γ point, dipole correction) then relaxed it for up to 12 steps, towards 0.12 eV/Å. Atoms tagged 0 stayed where the potentials put them, and those tagged 2 moved as one body. The undoped stacks' and crystalline oxides' values were calculated beforehand in our DFT code, with the same PAW files. A threshold shift is the vacuum step of a blank, which is the same stack with a layer of HfO₂, less this stack's. The learned potential is poor for open 4f shells, so it melted Y in place of Dy, and only the DFT relaxation tells the two apart. There Dy is trivalent, with its 4f electrons held in the core, so their levels are left out of the gap.", "check_against_measurements": "This method missed its check: for six elements, differences between mean shifts were 0.32 V off, where 0.25 was allowed and predicting no change gives 0.44. That supports a large change's direction, and not its size. The other quantities are unchecked. Measured with Dy alone, in other stacks: about −0.25 V from a 1 nm cap, of which an unknown share reached the interface (Van Elshocht et al., Journal of Vacuum Science and Technology B 27, 209, 2009). No measured shift was compared for Na.", "limits": "There is no silicon channel, gate metal or fixed charge, and the layer was put at the interface by hand. The potentials have no explicit long-range electrostatics. PET-MAD's energies favour large dipoles more than r²SCAN's do, so it probably exaggerates differences between layers. The slab's free faces can set its gap. The melt's height is fixed by an assumed volume for each oxide, which the added thickness mostly repeats.", "note": "This is one small glass. Its step scatters from glass to glass by 0.6 to 1.2 V, depending on the layer, so only the mean of many is a prediction. A state's shares are as our DFT code divides it among the atoms, and another division would give other shares.", "caution": "Some of these results are doubtful; see the notes after them.", "zero_of_the_shifts": "The blank only adds HfO₂ to HfO₂, which should shift nothing, yet its vacuum step lies 0.26 ± 0.05 V from that of the stack with no layer, for an unknown cause. So the zero of these shifts is unsure by about that much, and those from the blank were mostly more negative than the measured ones.", "threshold_shift_of_all_cells_V": {"mean": -1.34, "standard_error": 0.082, "cells": 127, "mean_from_the_stack_with_no_layer": -1.087}, "r2SCAN": {"vacuum_step_hafnia_less_silica_eV": -0.398, "slab_gap_eV": 3.977, "highest_filled_state_shares": {"Si": 0.0, "O": 0.95, "Hf": 0.04, "Na": 0.0, "Dy": 0.0}, "lowest_empty_state_shares": {"Si": 0.0, "O": 0.49, "Hf": 0.51, "Na": 0.0, "Dy": 0.0}, "threshold_shift_V": -1.128, "largest_force_left_eV_per_angstrom": 0.16, "dopants": {"Dy": {"effective_coordination_number": 4.88, "oxygen_bond_angstrom": 2.238, "share_of_its_oxygens_on_Si": 0.6, "share_of_its_oxygens_on_Hf": 0.5}, "Na": {"effective_coordination_number": 3.99, "oxygen_bond_angstrom": 2.434, "share_of_its_oxygens_on_Si": 0.7, "share_of_its_oxygens_on_Hf": 0.52}}, "Si_O_Si_bridges": 41, "oxygens_on_one_Si": 14, "O_O_bonds": 0}, "structure_from_the_learned_potentials": {"cell_angstrom": [10.5, 10.5, 29.0], "elements": "Si Si O O Si O Si O Si Si O O O O O O Si O O Si O O Si O O O O O Si O O O O Si O O Si Si O O Si O Si Si O O Si Si O O O O O O Si O O O O O O O Si O O Si O Si Si O O Si O O O Hf Hf O Hf Hf O Hf Hf O O O O O O Hf O O O O O O O O O Hf Hf O O O Hf Hf O O O Hf O O O O Hf O Hf O O Hf Hf O Hf Hf Hf Hf O O O O O Hf O Hf O O O O O Hf O O O Hf O O O Na Na Na Na Na Dy Na Dy O O O", "tags": "10101111000111100010000110110000000110011110001110101001110001100001000111221222111212212211122122212112111212222121112212112121112222112121112211111111111111", "positions_angstrom": [[1.323, 5.585, 16.031], [3.743, 7.962, 6.518], [9.853, 8.678, 13.325], [6.683, 7.696, 8.413], [0.17, 2.301, 12.771], [1.257, 7.788, 9.904], [4.214, 7.848, 13.745], [2.678, 5.591, 9.541], [7.82, 4.75, 7.571], [2.595, 2.684, 7.848], [5.491, 1.182, 6.685], [4.716, 8.975, 12.65], [3.799, 2.86, 15.069], [6.403, 0.475, 13.153], [6.179, 9.906, 10.662], [7.615, 5.301, 9.09], [2.109, 6.927, 8.828], [10.08, 1.79, 8.684], [6.168, 6.564, 10.876], [6.416, 6.373, 9.298], [4.412, 10.348, 8.647], [3.906, 3.559, 8.167], [4.159, 0.345, 7.11], [7.328, 8.551, 12.606], [4.516, 6.372, 12.987], [9.396, 4.462, 7.408], [1.695, 4.526, 14.833], [4.237, 1.114, 11.015], [6.806, 7.455, 6.802], [1.114, 6.364, 7.696], [6.284, 1.548, 9.181], [2.072, 2.208, 9.284], [2.573, 7.153, 5.666], [4.028, 4.717, 9.288], [5.128, 5.672, 8.635], [0.335, 2.023, 11.172], [10.424, 8.741, 9.74], [6.64, 1.864, 7.616], [7.368, 5.939, 6.546], [0.222, 6.609, 15.395], [9.911, 10.06, 14.202], [1.691, 2.428, 13.361], [8.792, 7.926, 12.329], [9.496, 8.738, 6.874], [3.752, 9.564, 6.218], [1.523, 3.654, 7.174], [6.169, 9.64, 12.259], [0.715, 1.402, 9.758], [4.545, 4.494, 10.862], [0.493, 5.216, 5.478], [6.447, 4.586, 12.691], [6.892, 3.44, 7.339], [0.924, 4.716, 17.322], [9.544, 8.254, 8.435], [1.056, 6.641, 6.104], [9.734, 3.572, 12.982], [9.356, 8.437, 10.884], [0.633, 10.244, 9.834], [3.296, 7.754, 8.083], [2.926, 1.389, 6.957], [8.011, 1.134, 7.218], [10.058, 0.898, 13.34], [2.199, 2.953, 14.846], [10.473, 7.84, 5.921], [5.292, 7.533, 6.186], [9.605, 1.288, 7.19], [10.063, 10.273, 6.808], [5.215, 0.529, 9.931], [0.107, 3.94, 6.47], [7.954, 8.522, 6.331], [10.096, 2.412, 6.082], [5.407, 5.507, 11.906], [4.719, 0.324, 18.339], [8.481, 4.35, 18.506], [1.99, 3.955, 21.705], [8.71, 0.454, 23.087], [6.974, 0.896, 15.021], [4.708, 7.46, 21.511], [3.463, 0.456, 23.096], [6.124, 2.206, 21.986], [8.763, 7.025, 18.166], [3.462, 1.415, 16.882], [1.7, 4.224, 19.027], [9.96, 3.958, 21.5], [7.088, 9.601, 17.184], [9.959, 0.457, 21.504], [4.759, 2.21, 23.463], [4.989, 8.075, 15.146], [4.709, 0.46, 21.508], [0.876, 5.706, 21.986], [8.958, 9.243, 19.464], [8.534, 10.064, 15.052], [7.48, 2.722, 14.93], [9.958, 7.457, 21.501], [1.989, 7.458, 21.706], [3.173, 9.879, 16.27], [10.007, 2.209, 23.46], [7.567, 9.207, 23.51], [7.566, 5.702, 23.515], [5.068, 9.169, 16.935], [6.124, 9.206, 21.988], [3.389, 3.04, 18.35], [5.795, 4.33, 17.481], [2.316, 2.206, 23.522], [10.319, 7.728, 19.306], [7.382, 10.242, 19.039], [5.724, 7.246, 17.705], [2.317, 9.207, 23.521], [8.529, 1.382, 18.779], [3.461, 7.456, 23.098], [7.238, 0.456, 21.695], [4.709, 3.964, 21.511], [1.989, 0.456, 21.708], [3.55, 8.51, 18.494], [0.876, 2.206, 21.99], [6.374, 2.473, 19.907], [7.237, 5.742, 17.73], [6.127, 5.644, 19.826], [10.008, 9.202, 23.461], [8.713, 7.453, 23.087], [8.756, 3.031, 19.77], [7.566, 2.204, 23.509], [3.204, 10.192, 19.578], [4.669, 7.109, 19.411], [0.875, 9.206, 21.989], [1.908, 8.425, 15.969], [7.239, 3.956, 21.696], [0.546, 9.701, 15.247], [0.465, 2.73, 19.715], [5.932, 9.04, 19.923], [7.236, 7.454, 21.703], [3.461, 3.956, 23.097], [10.008, 5.704, 23.458], [8.712, 3.954, 23.085], [0.746, 5.84, 19.861], [8.927, 6.357, 12.583], [4.758, 5.707, 23.472], [2.203, 0.734, 18.403], [2.316, 5.707, 23.517], [5.035, 3.859, 19.209], [1.252, 9.156, 19.953], [0.502, 8.262, 17.475], [4.76, 9.209, 23.467], [6.122, 5.704, 21.994], [3.507, 5.434, 19.358], [2.612, 8.032, 13.939], [5.269, 0.64, 15.919], [0.082, 0.458, 18.872], [0.87, 6.511, 13.198], [8.717, 4.588, 11.065], [4.793, 2.47, 12.725], [4.451, 5.108, 15.796], [9.088, 7.945, 16.245], [2.834, 10.127, 11.953], [8.119, 4.627, 14.14], [2.619, 6.515, 16.338], [7.797, 6.07, 15.819], [1.667, 2.023, 16.043]]}, "structure_after_r2SCAN": {"cell_angstrom": [10.5, 10.5, 29.0], "elements": "Si Si O O Si O Si O Si Si O O O O O O Si O O Si O O Si O O O O O Si O O O O Si O O Si Si O O Si O Si Si O O Si Si O O O O O O Si O O O O O O O Si O O Si O Si Si O O Si O O O Hf Hf O Hf Hf O Hf Hf O O O O O O Hf O O O O O O O O O Hf Hf O O O Hf Hf O O O Hf O O O O Hf O Hf O O Hf Hf O Hf Hf Hf Hf O O O O O Hf O Hf O O O O O Hf O O O Hf O O O Na Na Na Na Na Dy Na Dy O O O", "tags": "10101111000111100010000110110000000110011110001110101001110001100001000111221222111212212211122122212112111212222121112212112121112222112121112211111111111111", "positions_angstrom": [[1.443, 5.452, 15.772], [3.743, 7.962, 6.518], [9.749, 8.437, 13.445], [6.683, 7.696, 8.413], [0.151, 2.126, 12.686], [1.252, 7.77, 9.896], [4.3, 7.71, 13.599], [2.678, 5.592, 9.545], [7.82, 4.75, 7.571], [2.595, 2.684, 7.848], [5.491, 1.182, 6.685], [4.786, 8.863, 12.535], [3.867, 2.65, 14.823], [6.638, 0.209, 13.185], [6.267, 9.861, 10.613], [7.615, 5.301, 9.09], [2.109, 6.927, 8.828], [10.08, 1.79, 8.684], [6.169, 6.502, 10.872], [6.416, 6.373, 9.298], [4.412, 10.348, 8.647], [3.906, 3.559, 8.167], [4.159, 0.345, 7.11], [7.334, 8.291, 12.498], [4.615, 6.203, 12.965], [9.396, 4.462, 7.408], [1.854, 4.394, 14.576], [4.358, 1.063, 11.112], [6.806, 7.455, 6.802], [1.114, 6.364, 7.696], [6.284, 1.548, 9.181], [2.072, 2.208, 9.284], [2.573, 7.153, 5.666], [4.028, 4.717, 9.288], [5.128, 5.672, 8.635], [0.3, 2.075, 11.079], [10.442, 8.74, 9.735], [6.64, 1.864, 7.616], [7.368, 5.939, 6.546], [0.325, 6.458, 15.153], [10.085, 9.95, 14.043], [1.672, 2.133, 13.279], [8.831, 7.748, 12.269], [9.496, 8.738, 6.874], [3.752, 9.564, 6.218], [1.523, 3.654, 7.174], [6.268, 9.484, 12.192], [0.73, 1.377, 9.725], [4.552, 4.428, 10.823], [0.493, 5.216, 5.478], [6.504, 4.402, 12.582], [6.892, 3.44, 7.339], [1.037, 4.565, 17.044], [9.544, 8.254, 8.435], [1.056, 6.641, 6.104], [9.79, 3.419, 12.993], [9.442, 8.462, 10.936], [0.634, 10.236, 9.761], [3.296, 7.754, 8.083], [2.926, 1.389, 6.957], [8.011, 1.134, 7.218], [9.952, 0.69, 13.024], [2.264, 2.798, 14.673], [10.473, 7.84, 5.921], [5.292, 7.533, 6.186], [9.605, 1.288, 7.19], [10.063, 10.273, 6.808], [5.25, 0.489, 9.949], [0.107, 3.94, 6.47], [7.954, 8.522, 6.331], [10.096, 2.412, 6.082], [5.468, 5.371, 11.849], [4.794, 0.223, 18.139], [8.61, 4.214, 18.238], [2.116, 3.804, 21.407], [8.836, 0.303, 22.789], [7.165, 0.666, 15.078], [4.834, 7.309, 21.214], [3.589, 0.305, 22.799], [6.25, 2.055, 21.688], [8.904, 6.866, 17.877], [3.569, 1.3, 16.68], [1.844, 4.117, 18.743], [10.087, 3.807, 21.203], [7.146, 9.646, 16.915], [10.086, 0.306, 21.207], [4.885, 2.058, 23.165], [5.053, 7.967, 15.002], [4.835, 0.309, 21.211], [1.003, 5.555, 21.689], [9.026, 9.108, 19.18], [8.935, 10.04, 15.176], [7.518, 2.519, 14.843], [10.084, 7.306, 21.204], [2.115, 7.307, 21.409], [3.257, 9.76, 16.103], [10.133, 2.058, 23.163], [7.693, 9.056, 23.213], [7.693, 5.551, 23.218], [5.145, 9.066, 16.763], [6.25, 9.055, 21.691], [3.52, 2.915, 18.106], [5.909, 4.197, 17.202], [2.442, 2.056, 23.224], [10.416, 7.625, 19.002], [7.488, 10.19, 18.82], [5.873, 7.153, 17.472], [2.444, 9.056, 23.223], [8.681, 1.266, 18.454], [3.588, 7.305, 22.801], [7.365, 0.305, 21.397], [4.835, 3.813, 21.213], [2.115, 0.305, 21.411], [3.666, 8.39, 18.292], [1.002, 2.055, 21.692], [6.462, 2.268, 19.612], [7.342, 5.614, 17.513], [6.26, 5.5, 19.542], [10.134, 9.052, 23.163], [8.839, 7.302, 22.79], [8.995, 2.885, 19.457], [7.692, 2.053, 23.212], [3.279, 10.081, 19.372], [4.779, 6.97, 19.143], [1.001, 9.054, 21.692], [2.005, 8.334, 15.701], [7.365, 3.805, 21.398], [1.034, 9.759, 14.637], [0.608, 2.61, 19.395], [6.074, 8.908, 19.63], [7.362, 7.303, 21.405], [3.588, 3.805, 22.8], [10.134, 5.553, 23.16], [8.838, 3.803, 22.788], [0.872, 5.726, 19.56], [9.029, 6.174, 12.377], [4.885, 5.556, 23.175], [2.303, 0.641, 18.217], [2.442, 5.556, 23.22], [5.177, 3.706, 18.936], [1.348, 9.003, 19.652], [0.504, 8.308, 17.107], [4.887, 9.058, 23.169], [6.248, 5.553, 21.696], [3.64, 5.295, 19.078], [2.701, 7.846, 13.739], [5.325, 0.52, 15.705], [0.181, 0.258, 18.213], [0.991, 6.358, 12.956], [9.002, 4.398, 10.927], [5.291, 2.314, 12.81], [4.547, 4.988, 15.506], [9.149, 7.747, 15.92], [3.063, 10.527, 12.739], [8.151, 4.414, 14.026], [2.706, 6.407, 16.125], [7.851, 5.928, 15.589], [1.742, 1.954, 15.934]]}, "notes_on_the_results": {"known_limit": "Where our DFT code holds a lanthanide's 4f shell in the core, it uses pslibrary's PAW files with an added f projector. That projector was set by agreement with VASP, so a repeat in VASP isn't wholly independent. "}, "run_times": ["melt and quench of 2 cells with the learned potential PET-MAD, 64 runs (158 atoms): 2,603 to 5,170 s each on 4 vCPUs (AMD EPYC, Intel Xeon).", "r²SCAN relaxation in our DFT code, 127 runs (158 atoms): 119 to 779 s each on 16 vCPUs (AMD EPYC, Intel Xeon).", "HSE06 single point in our DFT code, 4 runs (158 atoms): 431 to 1,361 s each on 16 vCPUs (AMD EPYC, Intel Xeon)."]}